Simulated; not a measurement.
{"formula": "ZnAl2O4", "space_group": "Fd-3m", "property": "point defect", "of": {"defect": "interstitial H"}, "method": {"name": "DD-RSH-CAM supercell at one k-point, with the atoms relaxed from where r²SCAN left them after a search in PBEsol, and corrected for its size, with r²SCAN's changes of energy in a larger supercell of 182 atoms", "program": "VASP 6.6.1, with our DFT code for the band gap and the permittivities, and pydefect 0.10.1 for the correction", "known_error": "Hydrogen's levels were 0.13 eV from measured ones on average in eight semiconductors, though in wide gaps it came out deep where a shallow state is also seen; those tests had no larger supercell and no relaxation in the hybrid."}, "notes": ["Charges from +1 to −1 were calculated, in a supercell of 84 atoms whose images lie 9.9 Å apart. There, at one mean-value k-point, away from Γ, VASP relaxed twelve defect structures with PBEsol, and then, with r²SCAN, the best at each charge that the defect held. A relaxation stops, often at its first step in the second functional, once it is predicted to gain under 4 meV more in the first or 8 meV in the second, and that gain is counted. One that runs out of steps may have up to 50 meV left. The size correction (after Kumagai and Oba) uses a static permittivity of 8.6.", "Only its likeliest places were calculated, so a lower one may have been missed. Only the nearest neighbours are listed, so longer bonds may be left out.", "In our tests on nine oxides of Zn, Cd or main-group metals, DD-RSH-CAM's gap was always wider than the measured one, by 0.7 eV on average. So this gap may be too wide, and levels may lie nearer one edge or both than is given.", "The remaining notes are on the crystal's structure and ground state.", "The gap in r²SCAN is typically 20 to 30% too narrow, by our tests."], "structure": {"origin_choice": 2, "cell": {"a": 8.079}, "sites": [["Zn", "8a", 0.125, 0.125, 0.125], ["Al", "16d", 0.5, 0.5, 0.5], ["O", "32e", 0.2641, 0.2641, 0.2641]], "relaxed_in": "r²SCAN", "starting_structure": "a measured one from the Crystallography Open Database"}, "values": {"host_band_gap_eV": 7.91, "stable_charges": [1, -1], "transition_levels": [{"charges": "+1/-1", "above_valence_band_eV": 5.95, "below_conduction_band_eV": 1.96}]}, "ground_state": {"method": "r²SCAN", "program": "our DFT code", "energy_above_hull_meV_per_atom": 0, "magnetic_order": "none"}, "notes_on_the_results": {"notes": ["VASP then relaxed the perfect cell and three of the defect's structures in DD-RSH-CAM, on the same lattice. The perfect cell's atoms moved by up to 0.01 Å, which gained 0.03 eV, and the defect's structures were given the same moves beforehand. The valence-band top is the perfect cell's highest level, moved by r²SCAN's step from its k-point to the true top. The gap of 7.91 eV is DD-RSH-CAM's by our DFT code on r²SCAN's structure, less the 0.02 eV by which relaxing narrowed it at the cell's k-point. DD-RSH-CAM's share of exact exchange falls from 100% at short range to 31% at long range, which is the inverse of the crystal's electronic permittivity, and is half way between at 0.3 Å.", "With r²SCAN, VASP also relaxed the states that are stable or nearly so in a larger supercell, of 182 atoms whose images lie 12.8 Å apart, and corrected them likewise. That changed their energies by +0.01 eV at +1, 0.00 eV at 0 and −0.01 eV at −1. DD-RSH-CAM wasn't run in that cell, and its energies at those charges are given the same changes.", "As the Fermi level rises through the gap, the defect's charge goes from +1 to −1. (+1/−1) lies 5.95 eV above the valence-band top and 1.96 eV below the conduction-band bottom. It takes more than one electron at once (negative U), and there the charge 0 lies 0.56 eV higher.", "Counting from the valence-band top, the study from r²SCAN's energies, in HSE06's gap of 6.0 eV, has (+1/−1) at 4.50 eV. That puts (+1/−1) 1.49 eV below HSE06's conduction-band bottom.", "At a charge of +1, it has 1 O at 0.96 Å. At a charge of −1, it has 2 Zn at 1.63 Å.", "The defect's own relaxation in DD-RSH-CAM gained 0.02 eV at +1, 0.04 eV at 0 and 0.01 eV at −1.", "From H₂ gas at 1000 K and 1 bar, whatever else that would form, H⁺ costs −2.53 eV with the Fermi level at the valence-band top."]}, "run_times": {"this_property": ["Our DFT code, r²SCAN DFPT permittivity and Born charges with their ground state (14 atoms, 4×4×4 k-mesh, further k-points of its own for the field's response): 9 s on 4 vCPUs (Intel Xeon 6975P-C).", "Our DFT code, RPA@r²SCAN dielectric matrix at one q-point with its ground state (14 atoms, 4 k-points, 1,183 empty bands, 150 eV screening cutoff): 8 s on 16 vCPUs (AMD EPYC).", "Our DFT code, DD-RSH-CAM single point (14 atoms, 4×4×4 k-mesh): 9 s on 16 vCPUs (AMD EPYC).", "Our DFT code, r²SCAN single point (14 atoms, 4×4×4 k-mesh): 7 s on 4 vCPUs (Intel Xeon Platinum 8488C).", "Our DFT code, HSE06 single point (14 atoms, 4×4×4 k-mesh): 12 s on 16 vCPUs (AMD EPYC).", "Our DFT code, r²SCAN single point with band energies (14 atoms, 5×5×5 k-mesh, bands at 4 k-points): 7 s on 4 vCPUs (AMD EPYC).", "Our DFT code, r²SCAN DFPT Γ-point phonons, permittivity and Born charges with their ground state (14 atoms, 4×4×4 k-mesh, further k-points of its own for the field's response): 27 s on 4 vCPUs (Intel Xeon 6975P-C).", "pydefect, finite-size charge corrections, 16 runs: 2 to 4 s each on 4 vCPUs, summing to 36 s.", "Its runs, timed or not, include those on the perfect crystal, and the semilocal search for the defect's structures."]}}